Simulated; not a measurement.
{"formula": "YSc2In3Se6", "space_group": "C2/m", "property": "point defect", "of": {"defect": "Sn on In's site", "site": ["In", "2d", 0, 0.5, 0.5]}, "method": {"name": "HSE06 supercell at one k-point, with the atoms held where r²SCAN+rVV10 left them after a search in PBEsol, and corrected for its size", "program": "VASP 6.6.1, with our DFT code for the band gap and the permittivities, our DFT code for the step to the valence-band top, and pydefect 0.10.1 for the correction", "known_error": "Twenty donors' levels were 0.13 eV from measured ones on average, but the eight deeper than 0.1 eV were 0.3 off and the worst 1.2. Any check of this hybrid's levels against measurement, here or in the notes, used r²SCAN's step from the supercell's highest filled level to the valence-band top. None was repeated with the hybrid's own step, which is used here. That step is calculated in our DFT code, and is taken to be the same in VASP."}, "notes": ["Charges from +1 to −3 were calculated, in a supercell of 48 atoms whose images lie 11.2 Å apart. There, at one mean-value k-point, away from Γ, VASP relaxed 21 defect structures with PBEsol, and then, with r²SCAN+rVV10, the best at each charge that the defect held. A relaxation stops, often at its first step in the second functional, once it is predicted to gain under 4 meV more in the first or 8 meV in the second, and that gain is counted. One that runs out of steps may have up to 50 meV left. The size correction (after Kumagai and Oba) uses a static permittivity of 30 to 54 by axis. Of two sites it is on the one that is lowest at a charge of +1, by 0.02 eV in PBEsol. Its other charges were started only there, and on another site its levels may differ.", "Each charge's spin was chosen at a k-point that splits degenerate levels, and in PBEsol unless another came close there, so a higher one may be the true one. Only the nearest neighbours are listed, so longer bonds may be left out."], "caution": "Some of these results are doubtful; see the notes after them.", "values": {"host_band_gap_eV": 0.73, "stable_charges": [1, -1, -2, -3], "further_charges_may_be_stable": true, "transition_levels": [{"charges": "+1/-1", "above_valence_band_eV": 0.28, "below_conduction_band_eV": 0.45}, {"charges": "-1/-2", "above_valence_band_eV": 0.32, "below_conduction_band_eV": 0.41}, {"charges": "-2/-3", "above_valence_band_eV": 0.38, "below_conduction_band_eV": 0.35}]}, "structure": {"cell": {"a": 6.879, "b": 11.895, "c": 7.959, "beta": 106.67}, "sites": [["Y", "2a", 0, 0, 0], ["Sc", "4g", 0, 0.3332, 0], ["In", "2d", 0, 0.5, 0.5], ["In", "4h", 0, 0.1625, 0.5], ["Se", "4i", 0.2799, 0, 0.7994], ["Se", "8j", 0.2414, 0.1733, 0.2053]], "relaxed_in": "r²SCAN+rVV10", "starting_structure": "a calculated one from the Alexandria database"}, "ground_state": {"method": "r²SCAN+rVV10", "program": "our DFT code", "energy_above_hull_meV_per_atom": 40, "magnetic_order": "none"}, "notes_on_the_results": {"notes": ["VASP then ran HSE06 on five of the defect's structures and on the perfect cell, with the atoms held. Those are the states that were stable in r²SCAN or might become so, and the hybrid hasn't tested any other charge. The valence-band top is the perfect cell's highest level, moved by HSE06's own step from its k-point to the true top, and the gap of 0.7 eV is HSE06's by our DFT code. The step from the perfect cell's highest filled level to the valence-band top is 0.78 eV, by two HSE06 runs in our DFT code on r²SCAN+rVV10's structures: the perfect supercell at its one k-point, and the crystal's own cell on a k-mesh. Having only one k-point shifts that level, usually downwards through the exact exchange, and counting the step from it cancels that error.", "As the Fermi level rises through the gap, the defect's charge goes from +1 to −1, then −2, then −3. (+1/−1) lies 0.28 eV above the valence-band top and 0.45 eV below the conduction-band bottom. It takes more than one electron at once, but there the charge 0 lies 0.03 eV higher, so near that a negative U isn't shown. (−1/−2) lies 0.32 eV above the valence-band top and 0.41 eV below the conduction-band bottom. (−2/−3) lies 0.38 eV above the valence-band top and 0.35 eV below the conduction-band bottom.", "Counting from the valence-band top, the study from r²SCAN+rVV10's energies, in the same gap, has (+1/−1) at 0.22 eV; (−1/−3) at 0.31 eV.", "At a charge of +1, it has 6 Se at 3.04 to 3.14 Å, where In had 6 Se at 3.17 to 3.24 Å. At a charge of −1, with two unpaired electrons and 44% of the atoms' spin on one Sn, it has 4 Se at 2.91 to 3.48 Å and 2 In at 3.18 to 3.23 Å, where In had 6 Se at 3.17 to 3.24 Å (of which 2 Se are now 3.63 to 3.88 Å away), and lies 0.8 Å off the site. At a charge of −2, with one unpaired electron and 42% of the atoms' spin on one Sn, it has 6 Se at 3.17 to 3.50 Å and 6 In at 3.42 to 3.53 Å, where In had 6 Se at 3.17 to 3.24 Å. At a charge of −3, it has 6 Se at 3.20 to 3.55 Å and 6 In at 3.24 to 3.45 Å, where In had 6 Se at 3.17 to 3.24 Å, and 6 In atoms have moved 0.6 to 0.8 Å towards the defect's site.", "Not every starting structure settled in the search for a distortion that traps a hole at a charge of −3, so a lower state at a charge of −2 may have been missed.", "The charge −2 is stable by only 0.03 eV, which is within this method's error, so it may not be stable at all.", "The remaining notes are on the crystal's structure and ground state.", "In r²SCAN+rVV10, a gap as narrow as this crystal's is often half the real one, or less."]}, "run_times": {"this_property": ["Our DFT code, r²SCAN single point (12 atoms, 30 k-points): 13 s on 4 vCPUs (AMD EPYC).", "Our DFT code, r²SCAN single point (12 atoms, 160 k-points): 11 s on 16 vCPUs (AMD EPYC).", "Our DFT code, r²SCAN single point with band energies, 2 runs (12 atoms, 84 k-points): 10 s (bands at 36 k-points) and 17 s (bands at 135 k-points) on 16 vCPUs (AMD EPYC).", "Our DFT code, HSE06 single point with band energies (12 atoms, 48 k-points, bands at 4 k-points): 3.6 min on 16 vCPUs (AMD EPYC).", "Our DFT code, r²SCAN single point with band energies (12 atoms, 63 k-points, bands at 4 k-points): 14 s on 4 vCPUs (AMD EPYC).", "Our DFT code, r²SCAN DFPT Γ-point phonons, permittivity and Born charges with their ground state (12 atoms, 84 k-points, 525-point k-mesh for the density and further k-points of its own for the field's response): 5.2 min on 16 vCPUs (AMD EPYC).", "pydefect, finite-size charge corrections, 27 runs: 2 to 3 s each on 4 vCPUs, summing to 59 s.", "Our DFT code, HSE06 single point of the perfect supercell for the step to the valence-band top (48 atoms, 1 k-point): 71 s on 16 vCPUs (Intel Xeon).", "Our DFT code, HSE06 single point with band edges for the step to the valence-band top (12 atoms, 100 k-points): 1.7 min on 16 vCPUs (Intel Xeon).", "Its runs, timed or not, include those on the perfect crystal, and the semilocal search for the defect's structures."]}}